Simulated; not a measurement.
{"defect": "interstitial Zn", "place": "2.7 Å into the amorphous InGaZnO₄ from interface 2, amorphous InGaZnO₄ over amorphous Al₂O₃", "stack": "amorphous Al₂O₃ on amorphous InGaZnO₄", "series": ["interstitial Zn in a stack of amorphous Al₂O₃ on amorphous InGaZnO₄, by its depth at interface 2, amorphous InGaZnO₄ over amorphous Al₂O₃"], "model": "The clean cell has 270 atoms and is 11.0 × 11.0 Å in the plane. It repeats 14 Å of amorphous InGaZnO₄ and 11 Å of amorphous Al₂O₃, with no vacuum. The periodic stack has 14 Å of amorphous InGaZnO₄ and 11 Å of amorphous Al₂O₃, with two abrupt interfaces and no hydrogen. Both glasses were melted and quenched together, with walls to keep their cations from mixing, on the learned potential NEP89, and then annealed on the learned potential PET-MAD, while a restraint kept the layers from polarising along the normal. This one was chosen from 8 that r²SCAN relaxed, by their energies, gaps, built-in fields and odd coordinations. r²SCAN aged it by keeping whichever of 630 local disturbances lowered it, and relaxed its atoms and its period at a fixed area. The disorder of so small a cell leaves a built-in field of about 0.4 V/nm in the amorphous InGaZnO₄, in r²SCAN. It is one model of many possible local structures.", "method": "Plane-wave PAW DFT in our DFT code, with waves that fade out about a cutoff of 510 eV and end at 561, the one k-point (¼, ¼, ¼) and 0.01 eV of Gaussian smearing. The meta-GGA r²SCAN and the screened hybrid HSE06 each relaxed all the atoms, at a fixed lattice. The learned potential PET-MAD, which knows no charge, relaxed 84 starts near this site and proposed 32 forms. Rough neutral single points, and then the relaxed states' orbitals, suggested which charges could be stable with the Fermi level between about -0.1 and 2.9 eV on HSE06's scale below. No charge past ±4 was tried, nor past ±2 in a cell that differs from the clean one only by an O atom or an added H. r²SCAN relaxed the likeliest forms, and some that were built by rule, with the charge +2, +1 or 0. In each charge that it held, it also relaxed any new form among the lowest two that another learned potential found from those forms and 32 or more distortions. That search had two rounds, whose starts and forms are counted together, repeats included. The second had more and other distortions, and handed up to twice as many forms to r²SCAN. HSE06 relaxed the lowest of them and further starts, with the charge +2 or +1. Each charge's lowest state was then solved again, in every functional, with a free spin and a search for lower electronic states. A charge counts only if it stays at the defect. Its periodic images are removed by this study's own solution of Komsa and Pasquarello's model, with a Gaussian charge and a fitted dipole between layers of calculated permittivity, lined up at the far atoms. As a check, HSE06 relaxed each state again in a cell of twice the area, without that search. A layer's band edges are calculated apart, in the same functional on a k-mesh, and lined up by the potential at its inner atoms. They are the bulk material's, and lack a thin layer's confinement, though a monolayer's are those of the lone sheet. A crystal's have r²SCAN's shift from spin–orbit coupling, which nothing else has, and a glass's lie in the tails of its bands. No energy has vibrations or temperature.", "known_errors": "Against 10 measured levels of dangling bonds at Si and SiC under SiO₂, HSE06 was 0.58 eV off on average (28% of the gap). That failed our check, as it did no better between like cases than predicting no change. On Si its +1/0 levels were on average 0.31 eV too low (28%), and its 0/−1 levels 0.13 eV too high (12%). On SiC those of a C adatom over a second-layer C, which may not be the measured centre, were 2.01 eV too high (62%). Against 46 measured levels of main-group defects in bulk crystals, placed in the middle of such stacks' channels, HSE06 gave a value for 43, and was 0.13 eV off on average (7% of the gap). That missed our marks, but beat predicting no change between like cases. Against 24 measured levels of transition metals placed likewise, HSE06 was 0.18 eV off on average (13% of the gap). That passed our check. Against 9 measured levels in insulators, which are less surely assigned, HSE06 gave a value for 7, and was 0.54 eV off on average (8% of the insulator's calculated gap), mostly too low. That missed our marks, but beat predicting no change between like cases. Against 36 measured valence offsets at insulators, HSE06 was 0.73 eV off on average (36% of their size), mostly too low. That missed our marks, but beat predicting no change between like cases. HSE06's isotropic hyperfine couplings were a median of 22% from 9 measured ones. That missed our marks, but beat predicting no change between like cases. This stack's HSE06 barrier for holes from amorphous InGaZnO₄ into amorphous Al₂O₃, as a mean over its interfaces, is 1.21 eV (127%) under one laboratory's measurement, and has the opposite sign, so which side's band edge is the higher is probably wrong here. A 4×4 k-mesh moved r²SCAN's formation energies of seven defects by up to 0.03 eV (about 1%) in a stack on Si that is 12 Å wide, and a Si vacancy's by 0.18 eV (about 5%) in one of 11 Å. The search for forms had one round unless the method says two, and it can miss a lower one, above all in a glass. After one round, a harder search put some charge over 0.1 eV lower in r²SCAN in 18 of 70 random defects, by 0.55 eV on average (19% of those formation energies) and up to 1.3. After two, a third round did so in 8 of 50 others, by 0.47 eV on average (23% of those formation energies) and up to 1.0. A state with fewer than two unpaired electrons had our DFT code's light search for lower electronic states, and its standard one lowered none of 180 such states. In 139 defects, VASP's r²SCAN levels on the same structures differed by 0.02 eV on average (0.8% of the first layer's HSE06 gap).", "notes": ["In HSE06 these atoms have left their sites in the clean stack, by up to 1.6 Å: in charge +2, In34. The energies and levels of such a charge include that rearrangement.", "None of the other charges that were tried gave HSE06 a deep level in that range. This cell can't show a shallow level.", "In HSE06 the valence band of amorphous Al₂O₃ reaches into the gap of amorphous InGaZnO₄, to 0.10 eV, so a level or a Fermi level under that lies in that band."], "conventions": "Edges, levels and orbitals count from each functional's own valence edge of amorphous InGaZnO₄, where that layer comes nearest to the defect. A formation energy has the Fermi level there, and exchanges atoms with hcp Zn. A solid element has its r²SCAN structure, a dense k-mesh, and no spin unless it's Cr, Mn, Fe, Co or Ni. A hybrid's energy for a metal is a doubtful zero, as the program often warned there of an unstable state, and its search lowered Co and Ni by 0.1 to 0.3 eV an atom. Atoms keep their numbers in the clean stack. The near atoms' places count from the defect's centre, with z across the layers. Each is at its periodic image nearest that, so a bond may cross the cell's edge. An IAO charge is an atom's charge in our DFT code's intrinsic atomic orbitals.", "band_edges_eV": {"HSE06": {"amorphous InGaZnO₄": {"valence": 0.0, "conduction": 2.62}, "amorphous Al₂O₃": {"valence": 0.1, "conduction": 5.54}}, "HISS": {"amorphous InGaZnO₄": {"valence": 0.0, "conduction": 3.55}, "amorphous Al₂O₃": {"valence": 0.04, "conduction": 6.54}}, "TASK": {"amorphous InGaZnO₄": {"valence": 0.0, "conduction": 2.47}, "amorphous Al₂O₃": {"valence": 0.0, "conduction": 6.11}}, "r²SCAN": {"amorphous InGaZnO₄": {"valence": 0.0, "conduction": 1.51}, "amorphous Al₂O₃": {"valence": 0.07, "conduction": 4.45}}}, "lowest held charges as the Fermi level rises through the gap of amorphous InGaZnO₄": {"HSE06": ["+2"], "HISS": ["+2"], "TASK": ["+2"], "r²SCAN": ["+2"]}, "charge_states": [{"charge": "+2", "formation_energy_eV": {"HSE06": -5.14, "HISS": -6.31, "r²SCAN": -3.5}, "in_HSE06": {"net_spin_moment_mu_B": 0, "atoms": [{"atom": "Zn271", "bonds_angstrom": {"O256": 1.946, "O135": 1.956, "O121": 1.995, "O231": 2.023}, "bond_angles_degrees": [84.4, 85.5, 89.5, 106.6, 135.4, 138.7], "iao_charge": 1.52}, {"atom": "In25", "bonds_angstrom": {"O106": 2.117, "O225": 2.121, "O122": 2.177, "O229": 2.188}, "bond_angles_degrees": [78.0, 90.3, 92.8, 113.1, 120.2, 126.1], "iao_charge": 1.33, "iao_charge_in_the_clean_stack": 1.31}, {"atom": "O117", "bonds_angstrom": {"Ga8": 1.87, "In39": 2.232, "In31": 2.303}, "bond_angles_degrees": [86.6, 111.6, 127.5], "iao_charge": -0.82, "iao_charge_in_the_clean_stack": -0.82}, {"atom": "In34", "bonds_angstrom": {"O195": 2.005, "O67": 2.008, "O231": 2.05, "O110": 2.132}, "bond_angles_degrees": [95.0, 97.6, 98.6, 108.5, 125.9, 126.0], "iao_charge": 1.12, "iao_charge_in_the_clean_stack": 1.12}, {"atom": "O121", "bonds_angstrom": {"Ga5": 1.962, "Zn58": 1.992, "Zn271": 1.995, "Zn48": 2.071}, "bond_angles_degrees": [95.0, 96.6, 106.4, 108.3, 116.6, 127.7], "iao_charge": -1.15, "iao_charge_in_the_clean_stack": -1.01}, {"atom": "O256", "bonds_angstrom": {"Zn42": 1.925, "Zn271": 1.946, "In32": 2.084, "In35": 2.171}, "bond_angles_degrees": [95.3, 102.6, 102.7, 110.9, 115.0, 128.1], "iao_charge": -1.11, "iao_charge_in_the_clean_stack": -0.95}, {"atom": "In39", "bonds_angstrom": {"O218": 2.048, "O102": 2.057, "O70": 2.088, "O117": 2.232, "O261": 2.365}, "iao_charge": 1.24, "iao_charge_in_the_clean_stack": 1.25}, {"atom": "O72", "bonds_angstrom": {"Ga1": 1.841, "Ga2": 1.9, "In21": 2.199}, "bond_angles_degrees": [106.2, 117.1, 118.3], "iao_charge": -0.79, "iao_charge_in_the_clean_stack": -0.8}], "new_bonds_angstrom": {"In21–O72": 2.2, "In34–O110": 2.13, "In39–O117": 2.23, "O121–Zn271": 2.0, "O135–Zn271": 1.96, "O231–Zn271": 2.02, "O256–Zn271": 1.95}, "broken_bonds_angstrom": {"In25–O117": 2.6, "In34–O121": 3.85, "In34–O256": 3.53, "In39–O72": 3.03}, "largest_move_of_a_host_atom_angstrom": {"within 5 Å": 1.63, "beyond": 0.53}, "included_correction_for_periodic_images_eV": 0.07, "near_atoms_angstrom": {"Zn271": [0.0, 0.0, 0.0], "O256": [-1.92, 0.24, 0.23], "O135": [-0.28, -0.29, -1.91], "O121": [0.34, -1.96, 0.09], "O231": [0.15, 1.55, 1.3], "Ga5": [-0.43, -2.35, -1.68], "Zn48": [2.41, -1.84, 0.19], "In35": [-1.8, 2.36, 0.7], "In34": [0.19, 0.49, 3.05], "In32": [-2.65, -0.05, -1.7], "Zn58": [-0.9, -2.76, 1.43], "Al181": [0.45, 0.69, -3.17], "O67": [1.84, -0.59, 2.68], "O114": [1.46, 1.91, -2.41], "O257": [-2.25, -2.12, -1.5], "Zn42": [-3.04, -0.45, 1.64], "O76": [3.59, -0.06, -0.14], "O195": [-1.24, -0.75, 3.71], "In21": [2.93, 0.7, 4.1], "O110": [0.87, 1.22, 4.94], "O261": [2.35, 3.91, 5.61], "O72": [4.01, 1.41, 5.87], "Ga1": [-5.29, 1.81, 5.31], "Ga2": [3.84, 0.43, 7.49], "In39": [3.33, 3.7, 7.74], "O218": [4.87, 4.51, 6.66], "O102": [3.6, 1.86, 8.64], "O70": [1.89, 5.19, 7.94], "In31": [3.06, -4.51, 9.08], "O117": [4.02, 4.5, 9.71], "O106": [1.75, -5.33, 11.06], "Ga8": [-5.22, 4.73, 10.3], "O225": [3.39, 2.5, 11.93], "O122": [1.7, 3.83, -12.07], "In25": [3.19, 4.6, 12.18], "O229": [4.37, 5.38, -11.79]}}, "change of HSE06's formation energy in a cell of twice the area, eV": 0.11, "higher_forms_without_the_electronic_search": {"r²SCAN": [{"eV_higher": 0.27, "net_spin_moment_mu_B": 0, "new_bonds_angstrom": {"In37–O218": 2.38, "In39–O117": 2.2, "Zn46–O77": 2.12, "Zn46–O128": 2.1, "O65–Zn271": 1.91, "O114–Zn271": 2.08, "O135–Zn271": 1.94, "Al187–O249": 1.96, "O231–Zn271": 2.04}, "broken_bonds_angstrom": {"Ga5–O135": 2.76, "In22–O65": 2.92, "In35–O65": 3.14, "In37–O100": 2.92, "In39–O72": 3.22, "Zn46–O114": 2.35, "Zn46–O136": 3.21, "O97–Al187": 2.43}}, {"eV_higher": 0.38, "net_spin_moment_mu_B": 0, "new_bonds_angstrom": {"In37–O218": 2.35, "In39–O117": 2.2, "O65–Zn271": 2.01, "O73–Al181": 2.12, "O114–Zn271": 2.09, "O135–Zn271": 1.95, "O231–Zn271": 1.98}, "broken_bonds_angstrom": {"Ga5–O135": 2.69, "In22–O65": 3.12, "In35–O65": 2.86, "In37–O100": 2.96, "In39–O72": 3.25}}]}}], "charges_tried_and_not_held": {"HSE06": {"+1": "an electron lay in the stack's own empty states, wholly or in part"}, "r²SCAN": {"+1": "an electron lay in the stack's own empty states, wholly or in part", "0": "an electron lay in the stack's own empty states, wholly or in part"}}, "agreement_of_the_functionals": {"formation_energies_of_one_sign": "1 of 1"}, "run_times": ["r²SCAN relaxation in our DFT code (270 atoms): 71 s on 16 vCPUs (AMD EPYC).", "search of the defect's forms with the learned potential PET-MAD, 2 runs (271 atoms): 371 to 414 s each on 16 vCPUs (AMD EPYC, Intel Xeon).", "r²SCAN single point with a search for lower states in our DFT code (270 atoms): 135 s on 16 vCPUs (AMD EPYC).", "r²SCAN rough single points on the proposed forms in our DFT code, 8 runs (271 atoms): 148 to 173 s each on 16 vCPUs (AMD EPYC 9755, Intel Xeon 6975P-C).", "r²SCAN relaxation in our DFT code, 13 runs (270 to 271 atoms): 13 to 31 s each on one H100.", "relaxations with a learned potential, and not DFT, 2 runs (271 atoms): 10 to 18 s each on one shared H100.", "r²SCAN single point with a search for lower states in our DFT code (271 atoms): 13 s on one H100.", "HSE06 relaxation in our DFT code (270 atoms): 19 s on one H200.", "HSE06 single point with a search for lower states in our DFT code (270 atoms): 35 s on one H200.", "HSE06 relaxation in our DFT code, 3 runs (271 to 541 atoms): 18 to 48 s each on one H100.", "HSE06 single point with a search for lower states in our DFT code (271 atoms): 39 s on one H100.", "HISS single point with a search for lower states in our DFT code, 2 runs (270 to 271 atoms): 63 to 75 s each on one H100.", "TASK single point with a search for lower states in our DFT code (271 atoms): 13 s on one H100.", "TASK single point with a search for lower states in our DFT code (270 atoms): 129 s on 16 vCPUs (AMD EPYC).", "HSE06 relaxation in our DFT code (540 atoms): 555 s on 60 vCPUs (Intel Xeon)."]}